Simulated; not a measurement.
{"formula": "Ag4TeO5", "space_group": "C2/c", "property": "relaxed structure and formation energy", "method": {"name": "r²SCAN", "program": "dft", "known_error": "On oxides and halides in our tests, it missed measured formation enthalpies by 0.07 eV per atom and volumes by 1% on average. Its competing phases and elements may have used any of our builds. Put on one zero, their energies agreed within 0.13 meV per atom in nine of ten, but about one magnetic run in fifty ended in another state."}, "notes": ["The values with spin–orbit coupling rest on a further run, with no atom moved. All the others leave it out.", "The hull is built from a list of measured and predicted phases of these elements, in the same method. Most of those were relaxed by a learned potential and then loosely by DFT, which in a few left the potential's cell as it was.", "In our tests the cohesive energies of 22 transition metals missed by 0.4 eV per atom on average, and a compound carries its elements' errors in proportion.", "A label such as Ag1 counts that element's sites, in the structure's order.", "A crystal with this formula and space group has been made, but this one began from another, predicted structure, and needn't have the same arrangement of atoms.", "The formation energy is relative to fcc Ag, trigonal Te and O₂ molecules.", "Our list of phases has no other structure of this formula, so none was compared.", "r²SCAN puts Cu's and Ag's filled d levels too high, so such a compound's gap is typically 0.8 to 1.5 eV too narrow, and can close."], "caution": "Some of these results are doubtful; see the notes after them.", "structure": {"cell": {"a": 16.05, "b": 6.24, "c": 11.339, "beta": 105.28}, "sites": [["Ag", "4c", 0.25, 0.25, 0], ["Ag", "4e", 0, 0.0794, 0.25], ["Ag", "8f", 0.0624, 0.232, 0.0284], ["Ag", "8f", 0.0914, 0.3669, 0.7539], ["Ag", "8f", 0.2017, 0.1002, 0.2306], ["Te", "8f", 0.1499, 0.2761, 0.4946], ["O", "8f", 0.0581, 0.4358, 0.3926], ["O", "8f", 0.0884, 0.1491, 0.6003], ["O", "8f", 0.124, 0.0317, 0.3886], ["O", "8f", 0.1813, 0.4819, 0.1029], ["O", "8f", 0.2607, 0.1298, 0.5934]], "relaxed_in": "r²SCAN", "before_relaxation": {"source": "a calculated one from the Alexandria database", "space_group": "C2/c", "cell": {"a": 16.322, "b": 6.358, "c": 11.889, "beta": 104.48}, "sites": [["Ag", "4c", 0.25, 0.25, 0], ["Ag", "4e", 0, 0.0749, 0.25], ["Ag", "8f", 0.0752, 0.207, 0.0443], ["Ag", "8f", 0.084, 0.3659, 0.7179], ["Ag", "8f", 0.2123, 0.0085, 0.2423], ["Te", "8f", 0.1472, 0.2909, 0.4724], ["O", "8f", 0.0681, 0.4628, 0.3671], ["O", "8f", 0.0712, 0.1726, 0.5588], ["O", "8f", 0.1269, 0.0474, 0.3681], ["O", "8f", 0.1738, 0.473, 0.0837], ["O", "8f", 0.2466, 0.1293, 0.5844]]}}, "values": {"formation_energy_eV_per_atom": -0.54, "energy_above_hull_meV_per_atom": 10, "cohesive_energy_eV_per_atom": 3.34, "band_gap_eV": 0.24, "gap_is_direct": false, "least_direct_gap_eV": 0.25, "density_g_per_cm3": 7.75, "volume_Å3_per_atom": 13.69, "magnetic_order": "none", "formation_energy_with_spin_orbit_eV_per_atom": -0.531, "band_gap_with_spin_orbit_eV": 0.24, "least_direct_gap_with_spin_orbit_eV": 0.24, "dimensions_of_bonding": 3, "is_polar": false, "nearest_neighbours_Å": {"Te–O": 1.9, "Ag–O": 2.17}, "neighbours": {"Ag1": "6 O (2 at 2.31, 2 at 2.58 and 2 at 2.73 Å) and 4 Ag (2 at 3.06 and 2 at 3.11 Å)", "Ag2": "6 O (2 at 2.21, 2 at 2.76 and 2 at 2.86 Å, the nearest two 165° apart) and 4 Ag (2 at 3.09 and 2 at 3.14 Å)", "Ag3": "6 O at 2.44 to 2.66 Å and 3 Ag (1 at 2.87, 1 at 3.09 and 1 at 3.11 Å)", "Ag4": "6 O (2 at 2.17 to 2.20 and 4 at 2.68 to 3.03 Å, the nearest two 165° apart) and 2 Ag at 2.91 and 3.14 Å", "Ag5": "6 O at 2.40 to 2.76 Å and 2 Ag at 2.87 and 3.06 Å", "Te": "6 O at 1.90 to 2.05 Å [TeO₆ octahedron, angles 77 to 99°]", "O1 and O3": "1 Te at 1.90 to 1.92 Å and 5 Ag (1 at 2.17 to 2.21 and 4 at 2.48 to 2.89 Å)", "O2": "1 Te at 1.91 Å and 5 Ag (1 at 2.20, 3 at 2.51 to 2.55 and 1 at 2.86 Å)", "O4": "1 Te at 1.93 Å and 5 Ag at 2.31 to 2.76 Å", "O5": "2 Te at 2.04 and 2.05 Å (103° apart) and 3 Ag (1 at 2.48, 1 at 2.56 and 1 at 2.58 Å)"}, "shortest_distances_of_other_pairs_Å": {"Ag–Te": 3.36}, "lowest_mixture_of_other_formulas": [{"formula": "Ag6TeO6", "space_group": "R-3", "share_of_atoms": 0.65, "formation_energy_eV_per_atom": -0.48, "structure_is_by_analogy": true}, {"formula": "Ag2TeO4", "space_group": "C2/c", "share_of_atoms": 0.35, "formation_energy_eV_per_atom": -0.679, "structure_is_from": "the Materials Project"}], "energy_above_that_mixture_meV_per_atom": 10}, "notes_on_the_results": {"notes": ["DFT reaches this structure both by itself and after a learned potential has taken the relaxation's first steps. No distortion of lower symmetry was looked for, except any that an order of spins or orbitals brings, so the crystal may be unstable against one.", "With a gap as narrow as this crystal's, r²SCAN can put the wrong valley lowest, as it does in Ge.", "Its formula gives only the ratio of its atoms. Judged by their distances, some form Te2O10 groups.", "The crystal's relaxation moved far from the starting structure.", "Through its 6 O, each Ag shares edges with 8 to 10 Ag and 2 to 4 Te, and corners with 3 to 6 Ag (Ag–O–Ag 144 to 162°) and 0 to 3 Te. Through its 6 O, Te shares edges with 11 Ag and 1 Te, and corners with 6 Ag.", "The relaxed crystal is itself among the listed phases, one from the Materials Project, and the Materials Project or the COD lists a sample in its space group.", "No lower state came from starting with parallel or opposed spins.", "The band gap is indirect, from a point near k = (0, 0.39, 0) to Γ. The least direct gap lies at Γ. Here k is in the reciprocal axes of the conventional cell.", "Spin–orbit coupling changes the gap by at most a third, and on average narrows the direct gaps by under a third of the least one, so the bands are taken not to be inverted by it. Its band edges weren't searched for again with spin–orbit coupling, so its gap with that may be too wide."]}, "run_times": {"relaxation_and_ground_state": ["The learned potential PET-MAD, first guess at the structure, which DFT may not use (40 atoms): 31 s on 4 vCPUs (AMD EPYC).", "r²SCAN single point, 10 runs (40 atoms): from 11 s (24 k-points, light settings) to 25 s (24 k-points, spin-polarised, light settings) on 16 vCPUs (AMD EPYC), summing to 3.0 min.", "r²SCAN relaxation, 2 runs (40 atoms): 29 s (36 k-points, 7 steps) and 33 s (25 k-points, 8 steps) on 16 vCPUs (AMD EPYC).", "r²SCAN single point with band energies, 2 runs (40 atoms, 50 k-points): 26 s (bands at 29 k-points) and 51 s (bands at 90 k-points) on 16 vCPUs (AMD EPYC).", "r²SCAN+SOC single point with band energies (40 atoms, 24 k-points, bands at 11 k-points): 55 s on 16 vCPUs (AMD EPYC).", "Together these used 1.7 vCPU-hours."]}}